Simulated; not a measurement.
{"formula": "FrCuFeF6", "space_group": "P1", "property": "effective masses", "method": {"name": "r²SCAN+U without spin–orbit coupling or phonons, as the bare bands' conductivity masses, averaged over each edge's carriers at 300 K", "program": "The DFT code and BoltzTraP2 26.3.1"}, "notes": ["A carrier's mass is the harmonic mean over directions.", "The distance to the next band is the least at one k-point, among the states within 0.1 eV of the edge.", "The moments are held in their order, which a real crystal may have lost at 300 K. Another order, even of nearly the same energy, can halve or double a heavy mass.", "Values are capped at 50 mₑ. A heavier mass is only rough, and the interpolation's noise can make it far too light.", "These masses can depend strongly on the U, and with the same U two codes differed by a quarter in one of our tests. Real carriers in such a crystal may hop as small polarons, which are left out.", "The remaining notes are on the crystal's structure and ground state.", "The crystal's structure is within 0.1 Å of space group C2/m.", "Nearly all the compounds of Fr from which the hull is built are copies of like elements' compounds, so a missing competing phase is likelier than usual.", "r²SCAN+U can choose the wrong magnetic order, or give one to a crystal that really has none."], "caution": "Some of these results are doubtful; see the notes after them.", "values": {"electron_mass_mₑ": "over 50", "electron_masses_by_direction_mₑ": {"at 9° from [110]": 38, "at 10° from [1−10]": 41, "normal to the ab plane": "over 50"}, "electron_density_of_states_mass_mₑ": 16, "effective_density_of_conduction_states_at_300_K_per_cm3": 1.6e+21, "distance_to_the_next_conduction_band_of_its_spin_eV": 0.3, "hole_mass_mₑ": "over 50", "hole_masses_by_direction_mₑ": {"at 8° from [011]": 23, "at 8° from [01−1]": "over 50", "at 7° from the normal to the bc plane": "over 50"}, "hole_density_of_states_mass_mₑ": 17, "effective_density_of_valence_states_at_300_K_per_cm3": 1.8e+21, "distance_to_the_next_valence_band_of_its_spin_eV": 0.01}, "structure": {"cell": {"a": 7.148, "b": 7.25, "c": 7.523, "alpha": 118.26, "beta": 90.28, "gamma": 119.28}, "sites": [["Fr", "1a", 0, 0, 0], ["Fr", "1a", 0.238, 0.4783, 0.7317], ["Cu", "1a", 0.1205, 0.7409, 0.3661], ["Cu", "1a", 0.6189, 0.7411, 0.3662], ["Fe", "1a", 0.6198, 0.2409, 0.8661], ["Fe", "1a", 0.6203, 0.2418, 0.3664], ["F", "1a", 0.3047, 0.6134, 0.3028], ["F", "1a", 0.3071, 0.0042, 0.3076], ["F", "1a", 0.3074, 0.9933, 0.702], ["F", "1a", 0.5469, 0.481, 0.0239], ["F", "1a", 0.5494, 0.4857, 0.4256], ["F", "1a", 0.5624, 0.1246, 0.0662], ["F", "1a", 0.6773, 0.3577, 0.6665], ["F", "1a", 0.6901, 0.9965, 0.3073], ["F", "1a", 0.6927, 0.0007, 0.7076], ["F", "1a", 0.9305, 0.8598, 0.4238], ["F", "1a", 0.9321, 0.4882, 0.0295], ["F", "1a", 0.9345, 0.478, 0.4271]], "relaxed_in": "r²SCAN+U (U = 2.5 eV on Fe)", "starting_structure": "a guess, made by putting other elements into another crystal's structure, with its cell estimated from like compounds, by learned potentials and a fit to DFT's volumes"}, "ground_state": {"method": "r²SCAN+U", "program": "dft", "energy_above_hull_meV_per_atom": 0, "magnetic_order": "antiferromagnetic"}, "notes_on_the_results": {"notes": ["Electrons: 38.1 mₑ at 9° from [110], 41.2 at 10° from [1−10] and 760 normal to the ab plane, with a harmonic mean of 58. Their density-of-states mass, with all bands and valleys, is 16.0 mₑ. At the edge's own wavevector, the next band of its spin lies 0.48 eV higher. Among the states within 0.1 eV of the edge, that vertical distance falls to about 0.30 eV.", "Holes: 23.0 mₑ at 8° from [011], 110 at 8° from [01−1] and 200 at 7° from the normal to the bc plane, with a harmonic mean of 52. Their density-of-states mass, with all bands and valleys, is 17.2 mₑ. At the edge's own wavevector, the next band of its spin lies 0.05 eV lower. Among the states within 0.1 eV of the edge, that vertical distance falls to about 0.01 eV.", "The gap of these bands, 1.06 eV, is well under HSE06's, 3.86, but HSE06 can overstate the gaps of such compounds, so either may be the nearer.", "The magnetic cell is twice as large as the crystal's primitive cell. That folds the bands, so the next band can be the same one, brought from another wavevector.", "The remaining notes are on the crystal's structure and ground state.", "The crystal's relaxation began in space group Imma with 18 atoms in the primitive cell, and didn't keep that symmetry.", "The crystal has moments on Cu, which has no U, and in our tests on such compounds the gap in r²SCAN+U was typically a third of HSE06's."], "on_the_method": {"known_error": "We have no test on magnets or on bands as narrow as its electrons' and holes', whose masses depend strongly on the functional and the U, and whose real carriers often hop as small polarons."}}, "run_times": {"this_property": ["r²SCAN+U single point with band energies, 4 runs (36 atoms, 75 k-points, spin-polarised): from 8.6 min (bands at 56 k-points) to 42 min (bands at 320 k-points) on 16 vCPUs (Intel Xeon), summing to 85 min.", "BoltzTraP2, band interpolation and Boltzmann transport (36 atoms, 8 bands, 183 irreducible k-points): 4 s on 4 vCPUs (AMD EPYC).", "Together these used 23 vCPU-hours."]}}